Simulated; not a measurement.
{"formula": "CaFeOS", "space_group": "P6_3mc", "property": "infrared spectrum", "method": {"name": "r²SCAN, from the harmonic vibrations at Γ and the Born charges, with those charges from Berry phases, and with the electronic permittivity in HSE06", "program": "dft", "known_error": "In our tests of r²SCAN on 200 measured infrared and Raman lines of 41 crystals, half of the frequencies were within 1.6% and nine in ten within 7%, soft ones worst, but no intensity was compared with a measurement; none of those tests was on a magnet."}, "notes": ["In our tests HSE06's electronic permittivity was 5% below the measured one in MnO, and 7 to 25% below PBEsol+U's in four oxides.", "By symmetry, the optical modes are 4E2, seen in Raman spectra alone; 3A1 + 3E1, seen in both Raman and infrared spectra; and 4B1, seen in neither.", "Only a few kinds of bond are examined in naming a mode's motion, so it may also stretch others.", "The magnetic order has less symmetry than the atoms, and the modes are averaged over its domains, so any splitting that it causes is left out.", "The lines are at their harmonic, transverse frequencies. Stability away from Γ wasn't calculated. Intensities are areas, averaged over directions and for a mole of the formula as it's written. A relative one has the largest as 100, and is null where symmetry forbids the line. Brackets give the direction of the field that is absorbed. Only the main shares of the kinetic energy are given.", "The remaining notes are on the crystal's structure and ground state.", "r²SCAN can choose the wrong magnetic order, or give one to a crystal that really has none.", "r²SCAN puts the magnetic metals Cr, Fe and Co too low in energy beside many of their compounds, so this crystal's energy above the hull may be too high."], "caution": "Some of these results are doubtful; see the notes after them.", "structure": {"cell": {"a": 3.753, "c": 11.154}, "sites": [["Ca", "2b", "1/3", "2/3", 0], ["Fe", "2a", 0, 0, 0.2342], ["O", "2a", 0, 0, 0.0678], ["S", "2b", "1/3", "2/3", 0.3164]], "relaxed_in": "r²SCAN", "starting_structure": "a measured one from the Crystallography Open Database"}, "values": {"infrared_active_lines": 6, "strongest_line_cm-1": 342, "its_intensity_km_per_mol": 746, "total_intensity_km_per_mol": 2366, "highest_polar_longitudinal_frequency_cm-1": 684, "lines": [{"frequency_cm-1": 78, "symmetry": "E2", "relative_intensity": null, "raman_active": true, "kinetic_energy": "Fe 66%, S 29%"}, {"frequency_cm-1": 97, "symmetry": "E2", "relative_intensity": null, "raman_active": true, "kinetic_energy": "Ca 71%, O 24%"}, {"frequency_cm-1": 125, "symmetry": "E1 (⊥ c)", "relative_intensity": 0, "raman_active": true, "kinetic_energy": "Ca 46%, Fe 32%"}, {"frequency_cm-1": 139, "symmetry": "B1", "relative_intensity": null, "raman_active": false, "kinetic_energy": "Fe 61%, Ca 20%, O 15%", "motion": "shifts FeO groups"}, {"frequency_cm-1": 175, "symmetry": "B1", "relative_intensity": null, "raman_active": false, "kinetic_energy": "S 54%, Ca 42%"}, {"frequency_cm-1": 203, "symmetry": "A1 (∥ c)", "relative_intensity": 41, "raman_active": true, "kinetic_energy": "Ca 61%, S 35%"}, {"frequency_cm-1": 262, "symmetry": "A1 (∥ c)", "relative_intensity": 0, "raman_active": true, "kinetic_energy": "Fe 43%, S 41%"}, {"frequency_cm-1": 276, "symmetry": "E1 (⊥ c)", "relative_intensity": 93, "raman_active": true, "kinetic_energy": "S 69%, Fe 29%", "motion": "stretches Fe–S"}, {"frequency_cm-1": 277, "symmetry": "E2", "relative_intensity": null, "raman_active": true, "kinetic_energy": "S 70%, Fe 30%", "motion": "stretches Fe–S"}, {"frequency_cm-1": 304, "symmetry": "B1", "relative_intensity": null, "raman_active": false, "kinetic_energy": "S 42%, Ca 36%, Fe 21%"}, {"frequency_cm-1": 342, "symmetry": "E1 (⊥ c)", "relative_intensity": 100, "raman_active": true, "kinetic_energy": "O 75%, Ca 24%", "motion": "turns FeO groups"}, {"frequency_cm-1": 346, "symmetry": "E2", "relative_intensity": null, "raman_active": true, "kinetic_energy": "O 75%, Ca 25%", "motion": "turns FeO groups"}, {"frequency_cm-1": 585, "symmetry": "A1 (∥ c)", "relative_intensity": 84, "raman_active": true, "kinetic_energy": "O 83%, Fe 16%", "motion": "stretches Fe–O"}, {"frequency_cm-1": 669, "symmetry": "B1", "relative_intensity": null, "raman_active": false, "kinetic_energy": "O 84%", "motion": "stretches Fe–O"}]}, "ground_state": {"method": "r²SCAN", "program": "dft", "energy_above_hull_meV_per_atom": 44, "magnetic_order": "antiferromagnetic"}, "notes_on_the_results": {"notes": ["The second strongest line, at 276 cm⁻¹, is 93% as strong as the strongest, so a small error could make them change places.", "The Born charges, as means over directions and each element's atoms, are 2.58 for Ca, 2.06 for Fe, −2.58 for O and −2.06 for S. A line's dipole needn't follow from the mean Born charges, since their principal values run from −2.37 to −1.45 for S.", "The remaining notes are on the crystal's structure and ground state.", "In its magnetic order, a distortion shifts atoms by up to 0.08 Å, which is averaged out in the structure that is given.", "Without a U, the gap in r²SCAN of a compound with moments on an open d shell can be several times too narrow."]}, "run_times": {"this_property": ["r²SCAN finite-difference Γ-point phonons with their ground state (16 atoms, 96 k-points, spin-polarised): 24 min on 16 vCPUs (AMD EPYC).", "r²SCAN single point with Berry-phase polarisation, 17 runs (16 atoms, 240 k-points, spin-polarised): 1.9 to 4.6 min each on 16 vCPUs (AMD EPYC), summing to 52 min.", "HSE06 single point (16 atoms, 30 k-points, spin-polarised): 51 s on 16 vCPUs (AMD EPYC).", "HSE06 DFPT permittivity and Born charges with their ground state (16 atoms, 30 k-points, spin-polarised): 36 min on 32 vCPUs (AMD EPYC).", "Together these used 40 vCPU-hours."]}}